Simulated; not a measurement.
{"material": "amorphous SiO₂/largely crystalline HfO₂ with an oxide layer of 75% Sr and 25% Al", "family": "dipole layers between amorphous silica and largely crystalline hafnia", "design": {"dopant": "Al", "codopant": "Sr", "share": 75}, "added_cations_1e14_per_cm2": {"Al": 1.81, "Sr": 5.44}, "method": "Learned potentials made this structure. NEP89 quenched the two films, and PET-MAD relaxed them, and then, with every mass set to 25 u, melted the middle of the stack at 5000 K, held it at 3200 K for 4.5 ps, cooled it to 1400 K in 9 ps and then to 100 K, and relaxed it. r²SCAN at 500 eV (PAW, Γ point, dipole correction) then relaxed it for up to 12 steps, towards 0.12 eV/Å. Atoms tagged 0 stayed where the potentials put them, and those tagged 2 moved as one body. The undoped stacks' and crystalline oxides' values were calculated beforehand in the DFT code, with the same PAW files. A threshold shift is the vacuum step of a blank, which is the same stack with a layer of HfO₂, less this stack's.", "check_against_measurements": "This method missed its check: for six elements, differences between mean shifts were 0.32 V off, where 0.25 was allowed and predicting no change gives 0.44. That supports a large change's direction, and not its size. The other quantities are unchecked. Measured with Al alone, in other stacks: +40 mV for each 10¹⁴/cm² (Suarez-Segovia et al., IEEE Electron Device Letters), and +0.12 V for 0.56 nm of its oxide (Zheng et al., IEEE Transactions on Electron Devices, 2022). Measured with Sr alone, in other stacks: the most negative of five caps of unknown dose (Kirsch et al., Applied Physics Letters, 2008), whose shifts were 0.25 to 0.6 V in size (Sivasubramani et al., VLSI Symposium 2007).", "limits": "There is no silicon channel, gate metal or fixed charge, and the layer was put at the interface by hand. The potentials have no explicit long-range electrostatics. PET-MAD's energies favour large dipoles more than r²SCAN's do, so it probably exaggerates differences between layers. The slab's free faces can set its gap. The melt's height is fixed by an assumed volume for each oxide, which the added thickness mostly repeats.", "note": "This is one small glass. Its step scatters from glass to glass by 0.6 to 1.2 V, depending on the layer, so only the mean of many is a prediction. A state's shares are as the DFT code divides it among the atoms, and another division would give other shares.", "zero_of_the_shifts": "The blank only adds HfO₂ to HfO₂, which should shift nothing, yet its vacuum step lies 0.26 ± 0.05 V from that of the stack with no layer, for an unknown cause. So the zero of these shifts is unsure by about that much, and those from the blank were mostly more negative than the measured ones.", "threshold_shift_of_all_cells_V": {"mean": -0.864, "standard_error": 0.083, "cells": 128, "mean_from_the_stack_with_no_layer": -0.599}, "r2SCAN": {"vacuum_step_hafnia_less_silica_eV": -1.015, "slab_gap_eV": 3.992, "highest_filled_state_shares": {"O": 0.94, "Si": 0.0, "Hf": 0.05, "Sr": 0.01, "Al": 0.0}, "lowest_empty_state_shares": {"O": 0.39, "Si": 0.0, "Hf": 0.61, "Sr": 0.0, "Al": 0.0}, "threshold_shift_V": -0.087, "largest_force_left_eV_per_angstrom": 0.084, "dopants": {"Al": {"effective_coordination_number": 3.97, "oxygen_bond_angstrom": 1.758, "share_of_its_oxygens_on_Si": 0.25, "share_of_its_oxygens_on_Hf": 0.62}, "Sr": {"effective_coordination_number": 5.28, "oxygen_bond_angstrom": 2.506, "share_of_its_oxygens_on_Si": 0.5, "share_of_its_oxygens_on_Hf": 0.58}}, "Si_O_Si_bridges": 43, "oxygens_on_one_Si": 10, "O_O_bonds": 0}, "structure_from_the_learned_potentials": {"cell_angstrom": [10.5, 10.5, 29.0], "elements": "O Si O Si O O Si Si O Si O Si O O O O Si O O O O Si Si O O O Si O O O O O Si O O O O Si O O O O Si O O Si Si Si O O O Si O O Si O O O O O O Si Si O O O O O Si Si Si Si O O O O O Hf O Hf O Hf O O O O Hf O O O Hf O O O Hf Hf O O O O O Hf O O O Hf O O O O O Hf Hf Hf Hf Hf Hf O O Hf O O O O Hf Hf O Hf O O Hf O Hf O O O O Hf Hf Hf O O O O O Sr O O Al Sr O O O Sr Sr O O Al Sr O Sr", "tags": "11000111100000111010100001100110101010001001010000001100100111111111110012121112111122121221121111122122122212211212212221221212222211112212121111111111111111111", "positions_angstrom": [[1.898, 0.355, 13.072], [6.892, 3.558, 10.904], [5.775, 4.204, 5.56], [0.482, 7.724, 6.203], [7.397, 4.171, 7.57], [3.017, 4.148, 10.052], [5.671, 9.131, 10.951], [1.817, 9.252, 12.582], [5.883, 3.335, 12.144], [7.151, 4.893, 6.123], [1.87, 5.605, 8.439], [2.647, 4.184, 8.449], [4.549, 8.046, 6.461], [10.038, 4.964, 7.435], [6.704, 2.621, 9.607], [6.878, 5.114, 10.403], [6.558, 6.556, 9.748], [0.224, 9.252, 5.659], [7.837, 7.508, 9.414], [6.677, 8.81, 7.574], [5.686, 9.52, 12.449], [1.114, 0.074, 6.112], [10.056, 5.0, 5.804], [2.691, 8.866, 8.364], [0.391, 0.531, 7.48], [9.494, 5.462, 12.56], [0.797, 5.505, 16.152], [0.072, 7.45, 7.779], [1.223, 1.496, 5.33], [10.209, 5.847, 9.955], [8.225, 9.403, 15.291], [8.544, 4.627, 5.299], [2.989, 8.474, 9.919], [0.797, 4.043, 5.323], [10.452, 0.853, 14.914], [3.434, 2.932, 5.614], [6.834, 9.9, 10.085], [5.918, 7.465, 7.092], [4.088, 4.281, 7.714], [10.306, 6.548, 5.321], [3.242, 6.909, 10.308], [8.363, 1.619, 7.665], [0.286, 5.98, 8.459], [0.189, 3.49, 11.032], [2.669, 10.062, 6.165], [4.676, 3.974, 13.126], [9.507, 0.617, 8.287], [7.537, 9.067, 8.92], [5.611, 6.534, 8.384], [2.092, 7.518, 6.151], [8.942, 9.605, 8.392], [4.738, 3.371, 6.517], [8.272, 2.953, 11.515], [9.745, 1.302, 9.772], [7.131, 2.637, 8.054], [1.788, 3.089, 7.577], [9.789, 5.266, 15.744], [5.706, 2.26, 7.287], [6.842, 6.506, 6.155], [4.026, 6.698, 15.398], [4.295, 9.382, 10.174], [9.686, 2.235, 11.097], [2.967, 5.461, 11.055], [4.136, 5.274, 12.189], [1.757, 4.162, 16.269], [1.868, 9.028, 10.977], [5.868, 7.47, 10.922], [9.917, 1.255, 12.375], [0.272, 0.392, 13.427], [0.018, 5.105, 11.402], [1.808, 2.898, 5.939], [3.081, 8.616, 6.799], [7.69, 2.038, 15.71], [2.022, 9.016, 23.697], [9.041, 10.344, 20.048], [5.522, 9.014, 23.693], [0.496, 4.0, 18.861], [0.198, 6.151, 19.474], [9.512, 7.764, 19.264], [3.773, 2.617, 23.259], [5.813, 5.392, 20.031], [7.254, 4.281, 19.268], [8.728, 2.641, 19.654], [2.888, 9.18, 16.15], [3.775, 4.086, 21.868], [7.274, 4.085, 21.877], [5.218, 5.491, 16.395], [2.031, 6.573, 23.641], [3.999, 8.986, 18.871], [0.272, 4.089, 21.88], [7.272, 2.612, 23.264], [0.189, 9.244, 13.071], [5.632, 0.104, 20.122], [9.022, 6.572, 23.648], [4.663, 9.56, 16.824], [2.521, 4.298, 18.175], [5.605, 9.075, 15.113], [1.552, 7.909, 19.515], [2.172, 5.44, 20.041], [2.026, 3.765, 23.689], [7.276, 1.36, 21.677], [7.413, 1.069, 19.561], [3.78, 6.615, 21.683], [0.265, 1.363, 21.682], [6.147, 7.989, 17.366], [5.525, 5.204, 22.165], [0.27, 9.335, 21.883], [7.275, 6.613, 21.686], [2.562, 2.462, 19.11], [3.771, 9.334, 21.876], [9.02, 3.764, 23.697], [5.955, 2.212, 16.877], [9.101, 0.348, 16.438], [3.774, 7.866, 23.27], [3.678, 0.694, 19.547], [0.272, 7.868, 23.277], [9.022, 5.205, 22.173], [1.781, 0.089, 19.992], [5.524, 1.321, 23.629], [7.272, 7.865, 23.273], [3.771, 1.36, 21.677], [6.162, 2.57, 18.997], [7.274, 9.332, 21.879], [5.524, 6.57, 23.643], [3.382, 7.205, 19.564], [0.271, 2.617, 23.267], [10.403, 1.062, 18.036], [5.523, 10.448, 22.16], [0.274, 6.615, 21.691], [9.02, 9.016, 23.701], [2.021, 10.452, 22.166], [5.52, 3.763, 23.69], [0.14, 9.394, 18.993], [7.342, 0.425, 17.673], [6.888, 4.527, 17.302], [8.882, 5.325, 20.026], [2.021, 1.325, 23.634], [9.021, 10.452, 22.167], [0.289, 2.199, 19.559], [2.025, 5.205, 22.167], [3.866, 5.956, 18.061], [9.018, 1.322, 23.64], [3.555, 2.949, 13.444], [4.412, 0.89, 17.769], [2.75, 8.269, 13.417], [8.083, 4.259, 14.579], [10.114, 9.26, 17.135], [1.273, 6.733, 15.17], [2.669, 7.761, 15.153], [6.598, 0.53, 13.923], [4.367, 3.667, 16.872], [5.033, 1.107, 15.525], [1.078, 6.097, 17.655], [2.733, 1.926, 15.309], [9.584, 7.29, 14.24], [1.54, 5.572, 11.791], [7.126, 6.658, 15.06], [6.972, 8.224, 15.812], [5.248, 7.268, 13.396], [5.503, 4.585, 14.418], [7.182, 7.886, 19.588]]}, "structure_after_r2SCAN": {"cell_angstrom": [10.5, 10.5, 29.0], "elements": "O Si O Si O O Si Si O Si O Si O O O O Si O O O O Si Si O O O Si O O O O O Si O O O O Si O O O O Si O O Si Si Si O O O Si O O Si O O O O O O Si Si O O O O O Si Si Si Si O O O O O Hf O Hf O Hf O O O O Hf O O O Hf O O O Hf Hf O O O O O Hf O O O Hf O O O O O Hf Hf Hf Hf Hf Hf O O Hf O O O O Hf Hf O Hf O O Hf O Hf O O O O Hf Hf Hf O O O O O Sr O O Al Sr O O O Sr Sr O O Al Sr O Sr", "tags": "11000111100000111010100001100110101010001001010000001100100111111111110012121112111122121221121111122122122212211212212221221212222211112212121111111111111111111", "positions_angstrom": [[1.941, 0.422, 12.981], [6.903, 3.571, 10.889], [5.775, 4.204, 5.56], [0.482, 7.724, 6.203], [7.397, 4.171, 7.57], [3.022, 4.159, 10.048], [5.664, 9.156, 10.929], [1.862, 9.308, 12.54], [5.899, 3.344, 12.124], [7.151, 4.893, 6.123], [1.87, 5.605, 8.439], [2.647, 4.184, 8.449], [4.549, 8.046, 6.461], [10.038, 4.964, 7.435], [6.703, 2.624, 9.601], [6.888, 5.126, 10.391], [6.56, 6.566, 9.743], [0.224, 9.252, 5.659], [7.843, 7.51, 9.407], [6.677, 8.81, 7.574], [5.704, 9.552, 12.422], [1.114, 0.074, 6.112], [10.056, 5.0, 5.804], [2.691, 8.866, 8.364], [0.391, 0.531, 7.48], [9.508, 5.484, 12.553], [0.893, 5.56, 16.069], [0.072, 7.45, 7.779], [1.223, 1.496, 5.33], [10.209, 5.845, 9.95], [8.292, 9.475, 15.21], [8.544, 4.627, 5.299], [2.986, 8.484, 9.912], [0.797, 4.043, 5.323], [10.546, 0.953, 14.865], [3.434, 2.932, 5.614], [6.832, 9.916, 10.065], [5.918, 7.465, 7.092], [4.088, 4.281, 7.714], [10.306, 6.548, 5.321], [3.24, 6.922, 10.293], [8.363, 1.619, 7.665], [0.286, 5.98, 8.459], [0.213, 3.506, 11.026], [2.669, 10.062, 6.165], [4.704, 4.017, 13.095], [9.507, 0.617, 8.287], [7.537, 9.067, 8.92], [5.611, 6.534, 8.384], [2.092, 7.518, 6.151], [8.942, 9.605, 8.392], [4.738, 3.371, 6.517], [8.292, 2.977, 11.478], [9.765, 1.322, 9.754], [7.131, 2.637, 8.054], [1.788, 3.089, 7.577], [9.874, 5.328, 15.7], [5.706, 2.26, 7.287], [6.842, 6.506, 6.155], [4.102, 6.795, 15.364], [4.289, 9.399, 10.16], [9.703, 2.257, 11.075], [2.981, 5.479, 11.045], [4.174, 5.311, 12.153], [1.846, 4.216, 16.179], [1.854, 9.055, 10.94], [5.869, 7.497, 10.898], [9.918, 1.265, 12.341], [0.327, 0.451, 13.384], [0.035, 5.12, 11.402], [1.808, 2.898, 5.939], [3.081, 8.616, 6.799], [7.728, 2.107, 15.615], [2.103, 9.069, 23.594], [9.114, 10.384, 19.937], [5.603, 9.067, 23.59], [0.576, 4.05, 18.755], [0.28, 6.189, 19.371], [9.598, 7.8, 19.125], [3.854, 2.67, 23.156], [5.89, 5.437, 19.932], [7.339, 4.337, 19.176], [8.808, 2.693, 19.579], [2.936, 9.28, 16.039], [3.856, 4.139, 21.766], [7.355, 4.138, 21.775], [5.275, 5.552, 16.346], [2.112, 6.626, 23.539], [4.034, 9.056, 18.768], [0.353, 4.142, 21.778], [7.352, 2.665, 23.161], [0.247, 9.299, 13.069], [5.718, 0.142, 20.02], [9.102, 6.625, 23.546], [4.714, 9.637, 16.725], [2.607, 4.338, 18.092], [5.673, 9.142, 15.032], [1.626, 7.953, 19.429], [2.265, 5.486, 19.94], [2.107, 3.818, 23.586], [7.357, 1.413, 21.575], [7.49, 1.126, 19.468], [3.861, 6.667, 21.58], [0.345, 1.416, 21.58], [6.211, 8.095, 17.298], [5.606, 5.256, 22.063], [0.351, 9.388, 21.781], [7.356, 6.666, 21.584], [2.625, 2.498, 19.015], [3.852, 9.387, 21.774], [9.101, 3.816, 23.594], [6.01, 2.258, 16.798], [9.164, 0.428, 16.36], [3.854, 7.918, 23.167], [3.749, 0.719, 19.459], [0.353, 7.921, 23.174], [9.103, 5.257, 22.07], [1.835, 0.138, 19.885], [5.604, 1.373, 23.526], [7.353, 7.918, 23.17], [3.852, 1.412, 21.575], [6.255, 2.63, 18.904], [7.355, 9.385, 21.776], [5.604, 6.623, 23.54], [3.454, 7.257, 19.466], [0.352, 2.669, 23.164], [10.453, 1.15, 17.92], [5.604, 10.501, 22.057], [0.355, 6.668, 21.589], [9.101, 9.069, 23.598], [2.102, 10.505, 22.063], [5.6, 3.815, 23.587], [0.22, 9.433, 18.892], [7.408, 0.5, 17.57], [6.967, 4.615, 17.219], [8.963, 5.379, 19.924], [2.101, 1.377, 23.531], [9.101, 10.505, 22.064], [0.363, 2.251, 19.458], [2.106, 5.258, 22.064], [3.953, 6.01, 17.973], [9.099, 1.374, 23.537], [3.562, 3.015, 13.407], [4.497, 0.962, 17.701], [2.827, 8.34, 13.347], [8.144, 4.333, 14.561], [10.198, 9.333, 17.029], [1.358, 6.779, 15.074], [2.737, 7.831, 15.077], [6.643, 0.599, 13.84], [4.433, 3.714, 16.814], [5.08, 1.147, 15.457], [1.193, 6.157, 17.566], [2.762, 1.956, 15.262], [9.625, 7.362, 14.236], [1.556, 5.583, 11.785], [7.193, 6.737, 15.015], [7.032, 8.311, 15.746], [5.337, 7.29, 13.367], [5.545, 4.649, 14.36], [7.278, 7.952, 19.49]]}, "run_times": ["melt and quench of 2 cells with the learned potential PET-MAD, 64 runs (161 atoms): 2,512 to 5,317 s each on 4 vCPUs (AMD EPYC, Intel Xeon).", "r²SCAN relaxation, 128 runs (161 atoms): 124 to 1,238 s each on 16 vCPUs (AMD EPYC, Intel Xeon).", "HSE06 single point, 4 runs (161 atoms): 548 to 778 s each on 16 vCPUs (AMD EPYC, Intel Xeon)."]}